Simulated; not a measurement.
{"formula": "HfIrSn", "space_group": "P-62m", "property": "phonon-limited electrical resistivity", "method": {"name": "An attempt at harmonic phonons and their coupling to the electrons by linear response in PBEsol, with spin–orbit coupling", "program": "dft", "known_error": "In our tests on 16 heavy metals it gave 0.6 to 1.3 times the measured resistivities, and typically 0.85 times."}, "notes": ["The second relaxation has no spin–orbit coupling.", "It's in PBEsol since we don't run r²SCAN's linear response with spin–orbit coupling.", "The remaining notes are on the crystal's structure and ground state.", "A real form can lie above another if it is made at high pressure or temperature. DFT can also misrank two forms, as r²SCAN puts rutile above anatase, and hcp Co above bcc."], "values": {"resistivity_300K_microohm_cm": null}, "structure": {"cell": {"a": 7.302, "c": 3.697}, "sites": [["Hf", "3f", 0.3945, 0, 0], ["Ir", "1a", 0, 0, 0], ["Ir", "2d", "1/3", "2/3", 0.5], ["Sn", "3g", 0.7326, 0, 0.5]], "relaxed_in": "r²SCAN", "starting_structure": "a calculated one from the Materials Project"}, "ground_state": {"method": "r²SCAN", "program": "dft", "energy_above_hull_meV_per_atom": 43, "magnetic_order": "none"}, "notes_on_the_results": {"notes": ["No value is given. In PBEsol it has an imaginary harmonic phonon, of 11.9i meV at q = (0, 0, 0.5) in the reciprocal axes of the cell that is given. The crystal may distort, or be held by its atoms' own motion, or the functional may be wrong. In that phonon, Ir has 75% of the atoms' mean square displacement and Hf 25%. That displacement is 75% along c and 25% in the plane of a and b. Of the mean square motion between Ir and its nearest neighbours (Sn and Hf), 5% is along the bonds and the rest across them. For the linear response, the crystal was first relaxed again in PBEsol, where its volume is 1.7% smaller.", "The remaining notes are on the crystal's structure and ground state.", "The crystal lies 43 meV per atom above another structure of this formula, one from OQMD in space group F-43m."]}, "run_times": {"this_property": ["PBEsol single point, 2 runs (9 atoms): 10 s (96 k-points) and 28 s (686 k-points) on 4 vCPUs (Intel Xeon).", "PBEsol relaxation (9 atoms, 250 k-points, 5 steps): 30 s on 4 vCPUs (Intel Xeon).", "PBEsol+SOC DFPT electron–phonon coupling with its ground state, Boltzmann resistivity and Eliashberg equations, stopped early after an imaginary phonon (9 atoms, 128 k-points, 16-point q-mesh): 11 min on 60 vCPUs (AMD EPYC).", "Together these used 11 vCPU-hours."]}}